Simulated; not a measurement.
{"formula": "Cu2SiS3", "space_group": "Cc", "property": "point defect", "of": {"defect": "interstitial Cu"}, "method": {"name": "HSE06 supercell at one k-point, with the atoms held where r²SCAN left them after a search in PBEsol, and corrected for its size", "program": "VASP 6.6.1, with our DFT code for the band gap and the permittivities, and pydefect 0.10.1 for the correction", "known_error": "This sort of defect wasn't checked systematically, but donors' levels deeper than 0.1 eV were 0.3 eV from measured ones on average, and anion vacancies' 0.5 eV."}, "notes": ["Charges from +3 to −1 were calculated, in a supercell of 48 atoms whose images lie 9.6 Å apart. There, at one mean-value k-point, away from Γ, VASP relaxed ten defect structures with PBEsol, and then, with r²SCAN, the best at each charge that the defect held. A relaxation stops, often at its first step in the second functional, once it is predicted to gain under 4 meV more in the first or 8 meV in the second, and that gain is counted. One that runs out of steps may have up to 50 meV left. The size correction (after Kumagai and Oba) uses a static permittivity of 9.0 to 10.7 by axis.", "Where Cu has a partly filled d or f shell, its levels are less sure, since its structures and spins are r²SCAN's, and a hybrid too can misplace such a shell.", "Only its likeliest places were calculated, so a lower one may have been missed. Only the nearest neighbours are listed, so longer bonds may be left out.", "The remaining notes are on the crystal's structure and ground state.", "r²SCAN puts Cu's and Ag's filled d levels too high, so such a compound's gap is typically 0.6 to 1.1 eV too narrow, and can close."], "caution": "Some of these results are doubtful; see the notes after them.", "values": {"host_band_gap_eV": 2.46, "stable_charges": [1, -1], "transition_levels": [{"charges": "+1/-1", "above_valence_band_eV": 1.76, "below_conduction_band_eV": 0.69}]}, "structure": {"cell": {"a": 6.308, "b": 11.103, "c": 6.288, "beta": 108.32}, "sites": [["Cu", "4a", 0, 0.0875, 0], ["Cu", "4a", 0, 0.2549, 0.4969], ["Si", "4a", 0.0215, 0.4152, 0.0197], ["S", "4a", 0.3716, 0.4158, 0.1168], ["S", "4a", 0.3821, 0.2387, 0.6171], ["S", "4a", 0.387, 0.0758, 0.1442]], "relaxed_in": "r²SCAN", "starting_structure": "a calculated one from the Materials Project"}, "ground_state": {"method": "r²SCAN", "program": "our DFT code", "energy_above_hull_meV_per_atom": 6, "magnetic_order": "none"}, "notes_on_the_results": {"notes": ["VASP then ran HSE06 on four of the defect's structures and on the perfect cell, with the atoms held. Those are the states that were stable in r²SCAN or might become so, and the hybrid hasn't tested any other charge. The valence-band top is the perfect cell's highest level, moved by r²SCAN's step from its k-point to the true top, and the gap of 2.5 eV is HSE06's by our DFT code.", "As the Fermi level rises through the gap, the defect's charge goes from +1 to −1. (+1/−1) lies 1.76 eV above the valence-band top and 0.69 eV below the conduction-band bottom. It takes more than one electron at once (negative U), and there the charge 0 lies 0.19 eV higher.", "Counting from the valence-band top, the study from r²SCAN's energies, in the same gap, has (+1/−1) at 1.76 eV.", "At a charge of +1, it has 3 S at 2.22 to 2.36 Å and 3 Cu at 2.42 to 2.66 Å, and one Cu atom has moved 1.2 Å away from it. At a charge of −1, it has 2 S at 2.23 to 2.32 Å, 1 Si at 2.31 Å and 3 Cu at 2.45 to 2.58 Å, and one Cu atom has moved 1.0 Å away from it.", "HSE06 often makes so wide a gap too narrow, by a few tenths of an eV or, in the widest, by over 2 eV, so levels may lie further from one edge or both than is given, and one just inside the true gap may be missed."]}, "run_times": {"this_property": ["Our DFT code, r²SCAN single point (12 atoms, 45 k-points): 6 s on 4 vCPUs (AMD EPYC 9R45).", "Our DFT code, HSE06 single point with band energies (12 atoms, 45 k-points, bands at 4 k-points): 86 s on 16 vCPUs (AMD EPYC).", "Our DFT code, r²SCAN single point with band energies (12 atoms, 108 k-points, bands at 4 k-points): 20 s on 4 vCPUs (AMD EPYC).", "Our DFT code, r²SCAN DFPT Γ-point phonons, permittivity and Born charges with their ground state (12 atoms, 80 k-points, further k-points of its own for the field's response): 86 s on 16 vCPUs (AMD EPYC).", "pydefect, finite-size charge corrections, 15 runs: 2 to 3 s each on 4 vCPUs (AMD EPYC), summing to 36 s.", "Its runs, timed or not, include those on the perfect crystal, and the semilocal search for the defect's structures."]}}